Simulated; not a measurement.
{"formula": "Sc2Mg2PdPt2Zn", "space_group": "P-4m2", "property": "orbital make-up of the electronic states", "method": {"name": "r²SCAN, with Löwdin's projections of the states", "program": "our DFT code", "known_error": "In our tests on 61 crystals, our DFT code and VASP agreed within 0.05 eV on a centre and 1 point on a share nine times in ten, but another choice of orbitals often changes a share by 10 to 60% of itself, and typically moves a centre by 0.1 eV, or by 0.3 for an early metal's d and 0.7 for a metal's p."}, "notes": ["Our DFT code projects the states on free atoms' orbitals, made orthogonal by Löwdin's method, and our own script averages over energy, so counts and shares are approximate.", "A shell's centre is the mean energy of the middle 80% of its filled states, over all its element's atoms, and its marks are the means around their 10% and 90% points. Its count includes its share of the bonds, so a formally empty shell has one too.", "In our tests against measurement (in arXiv:1505.05245 and arXiv:2007.11150), r²SCAN put the d states of Zn and Cd 1.6 to 3.2 eV too high.", "Energies are from the Fermi level, and states are counted down to −12 eV, or −17 for Sc 3d and Zn 3d. A shell may have gaps between its marks, so its centre is a mean and needn't be a level. Weight in a distant band can pull a mark far out, and the centre too.", "Densities of states are of both spins, and are converged to about 5%, except beside narrow peaks and in dips. Those at the Fermi level are averaged over about 0.1 eV, so beside a steep edge they take in its tail.", "The d shell of Sc is wide enough to take in part of the neighbours' states, so its weight in the filled states and at the Fermi level can be too high.", "These states are calculated without spin–orbit coupling, which would split Pt 5d."], "caution": "Some of these results are doubtful; see the notes after them.", "values": {"filled_shells": {"Sc 3d": {"electrons_per_atom": 2.0, "centre_eV": -2.52, "lower_mark_eV": -5.0, "upper_mark_eV": -0.3}, "Pd 4d": {"electrons_per_atom": 9.4, "centre_eV": -3.42, "lower_mark_eV": -4.7, "upper_mark_eV": -2.2}, "Pt 5d": {"electrons_per_atom": 9.2, "centre_eV": -3.57, "lower_mark_eV": -4.6, "upper_mark_eV": -2.4}, "Zn 3d": {"electrons_per_atom": 10.0, "centre_eV": -7.59, "lower_mark_eV": -7.6, "upper_mark_eV": -7.5}}, "states_at_the_fermi_level_per_eV_per_atom": 0.49, "mean_states_per_eV_per_atom_in_ranges_from_the_fermi_level": {"−1.5 to 0 eV": 0.4, "−0.3 to 0 eV": 0.48, "0 to 0.3 eV": 0.49, "0 to 1.5 eV": 0.44}, "shares_at_the_fermi_level_percent": {"Sc 3d": 43, "Pt 5d": 11, "Pd 4d": 5, "the rest": 42}, "states_at_the_fermi_level_per_eV_per_atom_of_its_element": {"Sc 3d": 0.84, "Pd 4d": 0.19, "Pt 5d": 0.21, "Zn 3d": 0.01}}, "structure": {"cell": {"a": 4.555, "c": 6.493}, "sites": [["Sc", "2g", 0, 0.5, 0.2454], ["Mg", "2g", 0, 0.5, 0.7507], ["Pd", "1a", 0, 0, 0], ["Pt", "1b", 0.5, 0.5, 0], ["Pt", "1d", 0, 0, 0.5], ["Zn", "1c", 0.5, 0.5, 0.5]], "relaxed_in": "r²SCAN", "starting_structure": "a calculated one from the Open Quantum Materials Database"}, "ground_state": {"method": "r²SCAN", "program": "our DFT code", "energy_above_hull_meV_per_atom": 35, "magnetic_order": "none"}, "notes_on_the_results": {"notes": ["Within 1.5 eV of the Fermi level the density of states, per eV and atom and averaged over about 0.1 eV, is highest (0.51) at −0.35 eV. Within 1.5 eV of the Fermi level it is lowest (0.21) at −1.25 eV.", "The rest of the states lies in shells that aren't named, such as most elements' outer s, or in no orbital, as between the atoms. At the Fermi level it is so large that the named shells are a poor description. Most metals' empty p shells aren't projected on, so their neighbours' counts and shares take in part of that weight."]}, "run_times": {"this_property": ["Our DFT code, r²SCAN single point with density of states (8 atoms, 384 k-points, 2,250-point k-mesh for the density of states): 25 s on 16 vCPUs (AMD EPYC)."]}}